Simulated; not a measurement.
{"formula": "Ca2BiIrO6", "space_group": "P2_1/c", "property": "lattice thermal conductivity", "of": {"temperature_K": 300}, "method": {"name": "harmonic phonons by finite displacements in r²SCAN", "program": "Our DFT code for the forces and phonopy 4.13 for the interpolation, with our own scripts for the force constants and sums", "known_error": "In our tests of r²SCAN, 11 of 136 crystals with a measured structure had an imaginary mode, and in 7 crystals whose lowest mode was at 20i to 73i cm⁻¹, VASP's lay within 9 cm⁻¹ of it."}, "notes": ["The electrons are smeared by 0.15 eV, which weakens any anomaly that comes from the Fermi surface.", "The k-points can move a metal's low modes far: in our tests a denser mesh raised one by half in one metal, and made a large imaginary one real in another.", "The spectrum is that of this magnetic state, and weak moments that the real metal lacks could hide an instability.", "Wavevectors q are in the reciprocal axes of the conventional cell.", "The vibrations are calculated without spin–orbit coupling, which can shift them with such heavy atoms.", "The remaining notes are on the crystal's structure and ground state.", "Without a U, r²SCAN can turn an insulating oxide or halide with moments into a metal.", "The magnetic orders were compared without spin–orbit coupling, which is strong on Ir, and can change which is lowest.", "r²SCAN can give a metal moments that are too large, or that the real one lacks, and can choose the wrong order."], "caution": "Some of these results are doubtful; see the notes after them.", "values": {"conductivity_W_per_m_K": null}, "structure": {"cell": {"a": 5.566, "b": 5.902, "c": 9.721, "beta": 124.22}, "sites": [["Ca", "4e", 0.2705, 0.0628, 0.7479], ["Bi", "2a", 0, 0, 0], ["Ir", "2d", 0.5, 0, 0.5], ["O", "4e", 0.1507, 0.0585, 0.276], ["O", "4e", 0.2714, 0.6793, 0.0586], ["O", "4e", 0.4042, 0.218, 0.0753]], "relaxed_in": "r²SCAN", "starting_structure": "a calculated one from the Alexandria database"}, "ground_state": {"method": "r²SCAN", "program": "our DFT code", "energy_above_hull_meV_per_atom": 75, "magnetic_order": "antiferromagnetic"}, "notes_on_the_results": {"notes": ["No conductivity was calculated, since the Boltzmann equation needs every phonon to be real.", "The imaginary modes weren't calculated again with more k-points, although too few can make one where the bands are steep.", "There are imaginary modes at 2 of the 8 wavevectors that were calculated. The lowest calculated mode is 215i cm⁻¹ at q = (0, 1/2, 1/2). It has 82% of its kinetic energy on O and 12% on Bi. O moves furthest. So in r²SCAN the crystal would distort at 0 K, but that functional can invent such a mode in a magnetic metal. In our test it gave a stable ferromagnet (hcp Co) a mode of about 250i cm⁻¹ in two codes, where PBEsol has a real one at 266 cm⁻¹."]}, "run_times": {"this_property": ["Our DFT code, r²SCAN single point, 145 runs (spin-polarised): from 35 s (20 atoms, 192 k-points) to 3.2 min (40 atoms, 96 k-points) on 16 vCPUs, summing to 4.9 h.", "phonopy, phonon spectrum and thermal properties from given force constants (20 atoms): 3 s on 4 vCPUs (Intel Xeon).", "phonopy, phonon density of states from given force constants (20 atoms): 2 s on 4 vCPUs (Intel Xeon).", "Together these used 79 vCPU-hours."]}}